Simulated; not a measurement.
{"formula": "V3Au", "space_group": "Cmmm", "property": "magnetocrystalline anisotropy and orbital moments", "method": {"name": "r²SCAN with spin–orbit coupling, in the projected form, by second variation, summed by tetrahedra", "program": "dft", "known_error": "On 20 ferromagnetic metals in our tests, given their measured structures and orders, it had the measured easy direction for 16 and the anisotropy constant within a factor of two for 10, but another order can reverse its sign. r²SCAN has no unique form for spins that can tilt. On 60 random magnets with small cells, in the DFT code but with smearing, older PAW data and coarser k-meshes, the spin–orbit part in its multicollinear form, which we trust less, differed from the projected form's by a median of 21%, and had the other sign for 6. In the projected form, second variation came within 10% of self-consistent runs for 56 of the 58 of those that had both."}, "notes": ["With so heavy an element, second variation can be a third off a self-consistent result.", "The anisotropy is for 0 K, and includes the dipolar energy. We haven't tested the orbital moments against measurements.", "The remaining notes are on the crystal's structure and ground state.", "r²SCAN can give a metal moments that are too large, or that the real one lacks, and can choose the wrong order."], "caution": "The crystal's structure or ground state is in some doubt; see the notes after the results.", "structure": {"cell": {"a": 3.197, "b": 4.293, "c": 8.499}, "sites": [["V", "2a", 0, 0, 0], ["V", "4l", 0, 0.5, 0.234], ["Au", "2d", 0, 0, 0.5]], "relaxed_in": "r²SCAN", "starting_structure": "a guess, made by putting other elements into another crystal's structure, and relaxing or resizing it with learned potentials"}, "values": {"anisotropy_constant_MJ_per_m3": 0.75, "anisotropy_energy_meV_per_magnetic_atom": 0.14, "easy_axis": "[0.58 1 0]", "hard_axis": "c", "direction_is_clear_of_the_k_point_error": true, "orbital_moments_μB": {"spins along [0.58 1 0]": {"V2": -0.017}, "spins along [1 −0.32 0]": {"V2": -0.011}}}, "ground_state": {"method": "r²SCAN", "program": "dft", "energy_above_hull_meV_per_atom": 108, "magnetic_order": "antiferromagnetic"}, "notes_on_the_results": {"notes": ["In the calculated order, spins are opposed in half of the V2–V2 pairs at 2.68 Å and in all at 3.20 Å. An element's sites are numbered as they come in the structure. The real crystal's pattern can be another.", "Spin–orbit coupling is added to the collinear state by second variation. In r²SCAN the spin moments within atomic spheres are V2 ±1.14 μB.", "The easiest direction is [0.58 1 0]. Spins along [1 −0.32 0] cost 0.137 meV per magnetic atom more, and along c, the hardest, 0.195. The barrier between the first two is K = 0.75 MJ/m³, to within about 0.04 from the k-points and how they are summed. The order has less symmetry than the crystal, and this is for the domain whose spins are reversed by the shortest step along [1 −1 0] and kept by that along [110].", "In meV per magnetic atom, the energy along [1 −0.32 0] less that along [0.58 1 0] is made of +0.130 from spin–orbit coupling in second variation with smearing, −0.015 from removing the smearing and +0.022 from the dipolar fields between the atoms (without a sample's shape). Half the change in each element's spin–orbit energy is V +0.014, Au +0.110. That splits what two elements cause together equally between them, and would add up to the first part if second order were exact.", "Orbital moments are means over a site's atoms, projected on orthogonalised (Löwdin) atomic orbitals, in second variation, and positive where parallel to the atom's spin.", "The dipolar part is summed over the spin density of the run without spin–orbit coupling. It leaves out each atom's field on itself, taking an atom to be all the points that lie nearest to it.", "In its projected form, r²SCAN sees the spin density only along the direction that is being tested, so a tilt of the spins away from that direction has no exchange field.", "The finest k-mesh has 3,072 points. The directions' energies are summed on it by tetrahedra, which have no smearing but converge more slowly with the k-mesh. The density, the spin and orbital moments and the elements' shares have a Gaussian smearing of 0.1 eV. The PAW data and the cutoff, of 462 eV, are the defaults of the DFT code.", "The remaining notes are on the crystal's structure and ground state.", "The crystal lies 108 meV per atom above another structure of this formula, one from the Materials Project in space group Pm-3n.", "In its magnetic order, a distortion strains the crystal by up to 0.5%, which is averaged out in the structure that is given."]}, "run_times": {"this_property": ["r²SCAN single point (8 atoms, 384 k-points, spin-polarised): 24 s on 8 vCPUs (Intel Xeon).", "NumPy and SciPy, dipolar sum over the spin density: 2 s on 8 vCPUs (Intel Xeon).", "r²SCAN single point with force-theorem magnetic anisotropy, continued from the converged state (8 atoms, 384 k-points, 3,072-point k-mesh for the non-self-consistent bands, spin-polarised): 3.8 min on 8 vCPUs (Intel Xeon).", "Together these used 34 vCPU-minutes."]}}